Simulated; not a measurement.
{"formula": "CuGaTe2", "space_group": "I-42d", "property": "point defect", "of": {"defect": "interstitial Ga"}, "method": {"name": "HSE06 supercell at one k-point, with the atoms held where r²SCAN+rVV10 left them after a search in PBEsol, and corrected for its size", "program": "VASP 6.6.1, with our DFT code for the band gap and the permittivities, and pydefect 0.10.1 for the correction", "known_error": "This sort of defect wasn't checked systematically, but donors' levels deeper than 0.1 eV were 0.3 eV from measured ones on average, and anion vacancies' 0.5 eV."}, "notes": ["Charges from +3 to −3 were calculated, in a supercell of 48 atoms whose images lie 11.2 Å apart. There, at one mean-value k-point, away from Γ, VASP relaxed 17 defect structures with PBEsol, and then, with r²SCAN+rVV10, the best at each charge that the defect held. A relaxation stops, often at its first step in the second functional, once it is predicted to gain under 4 meV more in the first or 8 meV in the second, and that gain is counted. One that runs out of steps may have up to 50 meV left. The size correction (after Kumagai and Oba) uses a static permittivity of 13.0 to 13.7 by axis.", "Each charge's spin was chosen in PBEsol, at a k-point that splits degenerate levels, so a higher one may be the true one. Only its likeliest places were calculated, so a lower one may have been missed. Only the nearest neighbours are listed, so longer bonds may be left out.", "The remaining notes are on the crystal's structure and ground state.", "r²SCAN+rVV10 puts Cu's and Ag's filled d levels too high, so such a compound's gap is typically 0.6 to 1.1 eV too narrow, and can close.", "With spin–orbit coupling a gap in r²SCAN+rVV10 is usually too narrow, so it needn't be nearer the real one than the gap without."], "caution": "The crystal's structure or ground state is in some doubt; see the notes after the results.", "structure": {"cell": {"a": 5.998, "c": 11.964}, "sites": [["Cu", "4a", 0, 0, 0], ["Ga", "4b", 0, 0, 0.5], ["Te", "8d", 0.2383, 0.25, 0.125]], "relaxed_in": "r²SCAN+rVV10", "starting_structure": "a calculated one from the Materials Project"}, "values": {"host_band_gap_eV": 1.39, "stable_charges": [1, 0], "transition_levels": [{"charges": "+1/0", "above_valence_band_eV": 1.35, "below_conduction_band_eV": 0.04}]}, "ground_state": {"method": "r²SCAN+rVV10", "program": "our DFT code", "energy_above_hull_meV_per_atom": 0, "magnetic_order": "none"}, "notes_on_the_results": {"notes": ["VASP then ran HSE06 on four of the defect's structures and on the perfect cell, with the atoms held. Those are the states that were stable in r²SCAN or might become so, and the hybrid hasn't tested any other charge. The valence-band top is the perfect cell's highest level, moved by r²SCAN's step from its k-point to the true top, and the gap of 1.4 eV is HSE06's by our DFT code. These values leave out spin–orbit coupling, which narrows the ground state's gap by 0.19 eV.", "As the Fermi level rises through the gap, the defect's charge goes from +1 to 0. (+1/0) lies 1.35 eV above the valence-band top and 0.04 eV below the conduction-band bottom. No negative state was found to be stable in the gap (though the crossing (0/−1) lies only 0.01 eV inside the conduction band).", "Counting from the valence-band top, the study from r²SCAN+rVV10's energies, in the same gap, has (+1/0) at 1.24 eV; (0/−1) at 1.38 eV.", "At a charge of +1, it has 2 Cu at 2.51 Å, 2 Ga at 2.76 Å and 1 Te at 2.94 Å. At a charge of 0, with one unpaired electron and 62% of the atoms' spin on one Ga and three Te, it has 2 Cu at 2.53 Å, 2 Ga at 2.56 to 2.77 Å and 1 Te at 2.97 Å.", "The remaining notes are on the crystal's structure and ground state.", "Learned potentials relaxed some other structures of this formula and put them higher, and DFT didn't calculate them, so one may still be lower."]}, "run_times": {"this_property": ["Our DFT code, r²SCAN single point, 2 runs (8 atoms): 7 s (75 k-points) and 12 s (200 k-points) on 4 vCPUs (AMD EPYC).", "Our DFT code, r²SCAN single point with band energies, 3 runs (8 atoms): from 9 s (147 k-points, bands at 3 k-points) to 21 s (147 k-points, bands at 70 k-points) on 4 vCPUs (AMD EPYC), summing to 39 s.", "Our DFT code, HSE06 single point with band energies (8 atoms, 75 k-points, bands at 2 k-points): 49 s on 16 vCPUs (AMD EPYC).", "Our DFT code, r²SCAN DFPT Γ-point phonons, permittivity and Born charges with their ground state (8 atoms, 147 k-points, further k-points of its own for the field's response): 54 s on 16 vCPUs (AMD EPYC).", "pydefect, finite-size charge corrections, 24 runs: 1 to 3 s each on 4 vCPUs, summing to 54 s.", "Its runs, timed or not, include those on the perfect crystal, and the semilocal search for the defect's structures."]}}